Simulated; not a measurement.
{"formula": "AgGaS2", "space_group": "I-42d", "property": "relaxed structure and ground state", "method": {"name": "RPBE", "program": "dft", "in_general": "The crystal is relaxed with density functional theory in a plane-wave PAW code, using RPBE, a GGA functional, with spin. DFT starts from a learned potential's guess (PET-MAD or PET-OMat) where that lies near the starting structure, and from the starting structure too where the guess goes far. A few collinear magnetic orders are tried wherever a moment survives, and the relaxation keeps the starting symmetry unless such an order lowers it. All this is at 0 K, for perfectly ordered crystals, without zero-point energy, spin–orbit coupling, a Hubbard U or long-range dispersion forces."}, "values": {"volume_Å3_per_atom": 23.09, "density_g_per_cm3": 4.35, "formation_energy_eV_per_atom": -0.485, "band_gap_eV": 0.97, "least_direct_gap_eV": 0.97, "magnetic_order": "none"}, "structure": {"cell": {"a": 5.872, "c": 10.713}, "sites": [["Ag", "4a", 0, 0, 0], ["Ga", "4b", 0, 0, 0.5], ["S", "8d", 0.2899, 0.25, 0.125]], "relaxed_in": "RPBE", "starting_structure": "a measured one from the Crystallography Open Database", "before_relaxation": {"space_group": "I-42d", "cell": {"a": 5.743, "c": 10.26}, "sites": [["Ag", "4a", 0, 0, 0], ["Ga", "4b", 0, 0, 0.5], ["S", "8d", 0.28, 0.25, 0.125]]}}, "measured": ["Measured at an unlisted temperature: a = 5.743 Å and c = 10.260 Å (Hahn et al., Zeitschrift für anorganische und allgemeine Chemie, 1953; COD 1509348). The relaxed volume is 9.2% larger. In the measured cell, the relaxed fractional coordinates put every atom within 0.06 Å of its measured place."], "notes_on_the_results": {"notes": ["Relaxed AgGaS₂: space group I-42d, 8 atoms in the primitive cell, 23.09 Å³ per atom, 4.35 g/cm³", "Neighbours: Ag has 4 S at 2.62 Å [AgS₄ tetrahedron, angles 105 to 118°]. Ga has 4 S at 2.34 Å [GaS₄ tetrahedron]. S has 2 Ga at 2.34 Å (116° apart) and 2 Ag at 2.62 Å. The shortest Ag–Ag distance is 3.97 Å, Ag–Ga 3.97 Å and Ga–Ga 3.97 Å.", "Formation energy: −0.485 eV per atom, from fcc Ag (space group Fm-3m), α-Ga (space group Cmce) and orthorhombic S₈ (space group Fddd).", "Magnetism: no moments survive from a start with parallel spins.", "Band gap (RPBE): 0.97 eV, direct, at Γ."]}, "run_times": {"this_calculation": ["RPBE single point, 3 runs (8 atoms): from 7 s (200 k-points) to 22 s (75 k-points, spin-polarised) on 4 vCPUs (Intel Xeon), summing to 46 s.", "RPBE relaxation, 2 runs (8 atoms): 23 s (75 k-points, 5 steps) and 24 s (5×5×5 k-mesh, 2 steps) on 4 vCPUs (Intel Xeon).", "RPBE single point with band energies, 2 runs (8 atoms, 147 k-points): 12 s (bands at 3 k-points) and 19 s (bands at 70 k-points) on 4 vCPUs (Intel Xeon).", "Together these used 8.3 vCPU-minutes."]}}